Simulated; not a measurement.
{"material": "anatase GeO₂, stress-free", "wanted": "its permittivity, soft modes and gap, as a capacitor's dielectric", "series": ["anatase MO₂, stress-free: M changes"], "method": "Plane-wave PAW DFT in VASP 6.6.1 (a patched build, r10), at 0 K and without spin, in a neutral periodic cell, Ge₈O₁₆. It has a cutoff of 600 eV, mostly the GW potentials, a correction for Pulay stress, and 8 k-points, moved a quarter of a step off Γ. The learned potential PET-MAD searched for distortions from 34 shaken starts, and PBEsol relaxed its lowest minimum. Each functional relaxed the atoms and the lattice itself, and went on downhill wherever a vibration at Γ was unstable, alone or with a strain, whose stiffness was taken from the learned potential. So only distortions with this cell's period were tried. Force constants are by central differences: along all 69 directions in PBEsol, and along the soft and polar ones (11 in r²SCAN+rVV10 and 11 in the LDA) in the others, with PBEsol's between the rest. Optical permittivities and Born charges are by perturbation theory, which VASP doesn't have for meta-GGAs. So each permittivity that is labelled r²SCAN+rVV10 has that functional's structure and forces, but PBEsol's optical part and Born charges on that structure. For fields of 1 MV/cm, the atoms are relaxed at fixed strain under the field's forces on their zero-field Born charges, with the symmetry that the field leaves. Gaps are on a finer mesh through Γ. A hybrid's is for the r²SCAN+rVV10 structure, as PBEsol's gap there plus the hybrid's change from it on a coarse mesh. The dielectric-dependent hybrid is PBE0 with its share of exact exchange set to 1 over PBEsol's mean optical permittivity there. In r²SCAN+rVV10 the force on an atom of Ge has a numerical ripple as it crosses the real-space grid. That was measured by sliding the whole crystal rigidly, at one k-point, and taken off the force constants, though some of it remains in the structure and in the values in a field. G₀W₀'s gap is likewise PBEsol's plus its change, from PBEsol's orbitals in the primitive cell, with full-frequency screening and the basis extrapolated from cutoffs of 250 and 400 eV.", "definitions": "Permittivities are relative and at fixed strain, for one domain with classical ions at 0 K, and have no part from moving walls, hopping defects or carriers. a, b and c are the conventional axes of the ideal anatase structure, as this cell deforms them. Where it shears them, values along a, b and c are along the three perpendicular directions that lie nearest to them. A mean is a third of the trace. A numerical range is for every force constant being 0.1 eV/Å² stiffer or softer, and a permittivity is given as over a value where a direction that carries a dipole is too flat to resolve. The permittivity between two fields is the change in electric displacement over the change in field, each applied to the relaxed cell. An axis's soft mode is the lowest transverse vibration that gives at least a tenth of the ions' permittivity along it, or else the one that gives most. Where several give about a tenth, a slight change in the forces can change which that is. A negative frequency is an imaginary one. A polar distortion is one that allows a polarisation which the ions on their ideal sites wouldn't, and may be only a dopant's off-centring. Shifts are from the nearest ideal sites, less the anions' mean shift. Their polarisation has no part from the electrons, and includes that of the atoms that move around a dopant or vacancy, which isn't ferroelectricity. Space groups hold within 0.012 Å, and coordinations are Hoppe's effective ones. A cell's framework is the bonds of the cations on Ge's sites, up to 1.3 times each one's mean length. The cell counts as its phase while it keeps most of the ideal framework's bonds, gains few others, and keeps roughly its shape, so it may be tilted, distorted, or rebuilt around a dopant.", "known_errors": ["Against measurements, where the first method is judged by marks that were set beforehand. In these checks alone, a cell with any polar distortion counts as having a 1/ε of 0, since none of the measured crystals is ferroelectric.", "1/ε of rutile, anatase, SnO₂ and GeO₂ at room temperature, in r²SCAN+rVV10, PBEsol and the LDA: 7 values are off by a mean 27%, 31% and 21%, or with signs −23%, −31% and −19% (mark 20%). That misses.", "1/ε of rutile, titanates and BaZrO₃ under 50 K, in r²SCAN+rVV10, PBEsol and the LDA: 6 values are off by a mean 32%, 49% and 31%, or with signs −27%, −49% and −2.7% (mark 20%). That misses.", "1/ε between undoped oxides or their axes, in r²SCAN+rVV10, PBEsol and the LDA: 20 changes are off by 23%, 24% and 26% of their mean size (mark 50%); the sign is right in 20, 20 and 20 of 20 (mark 80%). That passes. Scored again afterwards, with each polar cell's own permittivity: 20 changes are off by 24%, 26% and 26% of their mean size; the sign is right in 20, 19 and 20 of 20.", "SrTiO₃'s permittivity between ±1 MV/cm at room temperature, from a fit that is probably extrapolated, and which of two directions in rutile a field lowers more, in r²SCAN+rVV10, PBEsol and the LDA: 1 value is off by 39%, 54% and 17%, or with signs 39%, 54% and 17% (mark 30%); the sign is right in 1, 1 and 1 of 1 (mark 100%). That misses.", "Undoped oxides' soft modes at room temperature, in r²SCAN+rVV10, PBEsol and the LDA: 11 values are off by a mean 17%, 27% and 15%, or with signs −14%, −27% and −9% (mark 15%). That misses.", "Undoped oxides' lattice constants at room temperature, in r²SCAN+rVV10, PBEsol and the LDA: 12 values are off by a mean 0.2%, 0.3% and 1.2%, or with signs −0.2%, −0.3% and −1.2% (mark 0.5%). That passes.", "Undoped oxides' optical permittivity, which for the first method is PBEsol's on its structure, in r²SCAN+rVV10, PBEsol and the LDA: 7 values are off by a mean 15%, 16% and 15%, or with signs 15%, 16% and 15% (mark 10%). That misses.", "Undoped oxides' gaps, mostly optical ones, in HSE06, the dielectric-dependent hybrid, r²SCAN+rVV10, PBEsol and the LDA: 18 values are off by a mean 8%, 6%, 29%, 42% and 40%, or with signs −2.6%, 3.0%, −29%, −42% and −40% (mark 10%); 11 changes are off by 38%, 20%, 38%, 48% and 43% of their mean size (mark 50%); the sign is right in 10, 11, 10, 9 and 10 of 11 (mark 80%). That passes.", "A ferroelectric cell's permittivity is that of one frozen domain. So a dopant or strain that makes it more polar can lower it here, and yet raise it at room temperature, by bringing the Curie point nearer. No such permittivity has a check against measurements.", "A finer k-mesh moved a soft mode's force constant by up to 0.1 eV/Å² in rutile, anatase and SrTiO₃, which is about 3% of a permittivity of 100, and 30% of one of 1,000. Equivalent axes can differ by as much. Four cases were repeated whole on finer meshes, which moved their gaps by under 1%.", "In the first 63 repeats in Quantum ESPRESSO, with other potentials, PBEsol's 1/ε differed by a median 3%. Soft crystals differed more: KTaO₃'s permittivity was about 330 here and 2,500 there, and BaO's 109 and 75.", "The learned potential slightly favours polar forms. Of the first 135 cells that were searched again from another seed, two ended lower, by 1 and 4 meV per formula unit. "], "static_permittivity_along_a_b_c": {"r²SCAN+rVV10": [12.2, 12.2, 8.15], "PBEsol": [13.7, 13.7, 8.37], "LDA": [12.3, 12.3, 8.24]}, "mean_static_permittivity": {"r²SCAN+rVV10": 10.8, "PBEsol": 11.9, "LDA": 10.9}, "optical_permittivity_along_a_b_c": {"PBEsol on the r²SCAN+rVV10 structure": [3.97, 3.97, 4.02], "PBEsol": [4.03, 4.03, 4.07], "LDA": [3.91, 3.91, 3.98]}, "along b (the most polarisable axis in PBEsol)": {"static_permittivity's_numerical_range": {"r²SCAN+rVV10": [12.1, 12.2], "PBEsol": [13.6, 13.8], "LDA": [12.2, 12.3]}, "permittivity_between_fields_of_±1_MV_per_cm": {"r²SCAN+rVV10": 12.2, "PBEsol": 13.7, "LDA": 12.3}, "polarisation_gained_in_each_field_uC_per_cm2": {"r²SCAN+rVV10": [0.99, 0.99], "PBEsol": [1.13, 1.13], "LDA": [1.0, 1.0]}, "energy_stored_in_each_field_J_per_cm3": {"r²SCAN+rVV10": [0.49, 0.49], "PBEsol": [0.56, 0.56], "LDA": [0.5, 0.5]}}, "soft_mode_along_a_b_c_per_cm": {"r²SCAN+rVV10": [323, 323, 520], "PBEsol": [298, 298, 507], "LDA": [312, 312, 516]}, "its_share_of_the_ions'_permittivity": {"r²SCAN+rVV10": [0.69, 0.69, 1.0], "PBEsol": [0.7, 0.7, 1.0], "LDA": [0.68, 0.68, 1.0]}, "the_cell's_lowest_and_highest_optical_vibration_per_cm": {"PBEsol": [94, 794]}, "gap_eV": {"r²SCAN+rVV10": 3.24, "PBEsol": 2.4, "LDA": 2.71, "HSE06": 4.53, "dielectric-dependent hybrid": 5.3, "G₀W₀": 5.11}, "dielectric-dependent_hybrid's_share_of_exact_exchange": 0.251, "space_group": {"r²SCAN+rVV10": "I4_1/amd", "PBEsol": "I4_1/amd", "LDA": "I4_1/amd"}, "a_b_c_A": {"r²SCAN+rVV10": [3.705, 3.705, 9.021], "PBEsol": [3.723, 3.723, 9.089], "LDA": [3.686, 3.686, 9.035]}, "angles_deg": {"r²SCAN+rVV10": [90.0, 90.0, 90.0], "PBEsol": [90.0, 90.0, 90.0], "LDA": [90.0, 90.0, 90.0]}, "volume_per_formula_unit_A3": {"r²SCAN+rVV10": 30.96, "PBEsol": 31.5, "LDA": 30.69}, "mean_polar_shift_of_Ge_along_a_b_c_A": {"r²SCAN+rVV10": [0.0, 0.0, 0.0], "PBEsol": [0.0, 0.0, 0.0], "LDA": [0.0, 0.0, 0.0]}, "what_explains_them_in_r²SCAN+rVV10": {"by_element": {"Ge": {"mean_bond_A": 1.885, "shortest_bond_A": 1.873, "coordination": 6.0, "largest_shift_A": 0.0, "mean_PBEsol_born_charge_along_a_b_c_e": [4.23, 4.23, 3.95]}, "O": {"largest_shift_A": 0.0, "mean_PBEsol_born_charge_along_a_b_c_e": [-2.12, -2.12, -1.98]}}, "framework's_bonds": {"ideal": 48, "lost": 0, "new": 0}, "valence_edge": {"over_the_mean_potential_at_the_oxygen_cores_eV": 122.6, "elements'_shares": {"O": 0.98}}, "conduction_edge": {"over_the_mean_potential_at_the_oxygen_cores_eV": 125.84, "elements'_shares": {"Ge": 0.61, "O": 0.39}}}, "r²SCAN+rVV10_structure": {"cell_A": [[3.705, 3.705, 0.0], [3.705, -3.705, 0.0], [0.0, 0.0, -9.021]], "fractional_positions": {"Ge": "0.0000 0.5000 0.5000; 0.5000 0.0000 0.5000; 0.2500 0.2500 0.2500; 0.0000 0.0000 0.0000; 0.2500 0.7500 0.7500; 0.7500 0.2500 0.7500; 0.7500 0.7500 0.2500; 0.5000 0.5000 0.0000", "O": "0.0000 0.5000 0.2924; 0.0000 0.5000 0.7076; 0.0000 0.0000 0.7924; 0.5000 0.0000 0.2924; 0.2500 0.2500 0.0424; 0.2500 0.2500 0.4576; 0.5000 0.0000 0.7076; 0.0000 0.0000 0.2076; 0.2500 0.7500 0.5424; 0.2500 0.7500 0.9576; 0.5000 0.5000 0.7924; 0.7500 0.2500 0.5424; 0.7500 0.7500 0.0424; 0.7500 0.7500 0.4576; 0.7500 0.2500 0.9576; 0.5000 0.5000 0.2076"}}, "run_times": ["a search with the learned potential PET-MAD (24 atoms): 55 s on 16 vCPUs (AMD EPYC).", "PBEsol relaxation in VASP, 2 runs (24 atoms): 160 to 165 s each on 16 vCPUs (AMD EPYC).", "PBEsol forces on displaced atoms in VASP (24 atoms): 495 s on 16 vCPUs (Intel Xeon).", "r²SCAN+rVV10 relaxation in VASP (24 atoms): 979 s on 16 vCPUs (AMD EPYC).", "PBEsol permittivity and Born charges by perturbation theory in VASP, 2 runs (24 atoms): 641 to 672 s each on 16 vCPUs (AMD EPYC).", "r²SCAN+rVV10 forces on displaced atoms in VASP (24 atoms): 1,779 s on 16 vCPUs (AMD EPYC).", "r²SCAN+rVV10 forces on a crystal that slides across the grid in VASP, 2 runs (24 atoms): 172 to 398 s each on 16 vCPUs (AMD EPYC, Intel Xeon).", "r²SCAN+rVV10 relaxation under constant forces in VASP (24 atoms): 497 s on 16 vCPUs (Intel Xeon).", "r²SCAN+rVV10 levels on a fine mesh in VASP (24 atoms): 408 s on 16 vCPUs (AMD EPYC).", "PBEsol relaxation under constant forces in VASP (24 atoms): 94 s on 16 vCPUs (AMD EPYC).", "PBEsol levels on a fine mesh in VASP, 2 runs (24 atoms): 229 to 325 s each on 16 vCPUs (AMD EPYC).", "LDA relaxation in VASP (24 atoms): 155 s on 16 vCPUs (AMD EPYC).", "LDA forces on displaced atoms in VASP (24 atoms): 200 s on 16 vCPUs (AMD EPYC).", "LDA permittivity and Born charges by perturbation theory in VASP (24 atoms): 843 s on 16 vCPUs (AMD EPYC).", "LDA relaxation under constant forces in VASP (24 atoms): 132 s on 16 vCPUs (AMD EPYC).", "LDA levels on a fine mesh in VASP (24 atoms): 200 s on 16 vCPUs (AMD EPYC).", "HSE06 single point in VASP (24 atoms): 575 s on 32 vCPUs (AMD EPYC).", "dielectric-dependent hybrid single point in VASP (24 atoms): 521 s on 32 vCPUs (AMD EPYC).", "PBEsol levels corrected by G₀W₀ in VASP (6 atoms): 486 s on 32 vCPUs (AMD EPYC)."]}